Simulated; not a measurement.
{"formula": "BiRhBr6", "space_group": "C2", "property": "band gap", "method": {"name": "HSE06, without phonons or spin–orbit coupling, but for the values that name the coupling", "program": "dft", "known_error": "In our tests on 13 compounds of Ru, Rh or Os without moments, to which it gave under 2.3 eV, HSE06's gap was always wider than the measured one, by 0.35 eV on average."}, "notes": ["HSE06's band edges were sought on its k-mesh, at points where the ground state's bands lie at or near their edges, and where its own levels pointed to a narrower gap. So a place that symmetry doesn't fix is usually taken from those bands, and is only rough.", "The change that spin–orbit coupling makes to the gap is from HSE06 made self-consistent with it.", "Coordinates of k are in the reciprocal axes of the conventional cell."], "values": {"band_gap_eV": 2.26, "gap_type": "indirect", "valence_top_at": "zone-boundary point k = (0, 0, 0.5)", "conduction_bottom_at": "zone-boundary point k = (0, 1, 0.5)", "least_direct_gap_eV": 2.5, "least_direct_gap_at": "near k = (0.01, 0.73, 0.49)", "band_gap_with_spin_orbit_eV": 2.16, "least_direct_gap_with_spin_orbit_eV": 2.34}, "structure": {"cell": {"a": 6.79, "b": 11.78, "c": 6.545, "beta": 109.93}, "sites": [["Bi", "2a", 0, 0, 0], ["Rh", "2a", 0, 0.6676, 0], ["Br", "4c", 0.2206, 0.6717, 0.7629], ["Br", "4c", 0.2311, 0.8125, 0.249], ["Br", "4c", 0.2219, 0.5182, 0.2453]], "relaxed_in": "r²SCAN+rVV10", "starting_structure": "a calculated one from the Open Quantum Materials Database"}, "ground_state": {"method": "r²SCAN+rVV10", "program": "dft", "energy_above_hull_meV_per_atom": 32, "band_gap_eV": 1.37, "band_gap_with_spin_orbit_eV": 1.31, "magnetic_order": "none"}, "run_times": {"this_property": ["HSE06 single point with band energies, 2 runs (8 atoms): 14 s (20 k-points, bands at 3 k-points) and 33 s (4×4×4 k-mesh, bands at 5 k-points) on 16 vCPUs (Intel Xeon).", "HSE06+SOC single point with band energies (8 atoms, 20 k-points, bands at 3 k-points): 95 s on 16 vCPUs (Intel Xeon).", "Together these used 38 vCPU-minutes."]}}